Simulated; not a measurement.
{"formula": "La2IrTe", "space_group": "R3m", "property": "Mössbauer parameters", "of": {"nucleus": "193Ir"}, "method": {"name": "r²SCAN+rVV10", "program": "dft", "known_error": "These runs use's own PAW data, which differ from the ground state's."}, "notes": ["Spin–orbit coupling is left out, which can move the gradients at and beside Ir and Te. In our tests it moved some heavy elements' by next to nothing, and Bi's in Bi₂Se₃ by over half."], "caution": "The crystal's structure or ground state is in some doubt; see the notes after the results.", "values": {"sites": {"Ir": {"isomer_shift_mm_per_s": 3.61, "quadrupole_splitting_mm_per_s": -1.01, "Vzz_1e21_V_per_m2": -6.57, "asymmetry": 0, "Vzz_axis": "along c"}}}, "structure": {"cell": {"a": 4.254, "c": 23.103}, "sites": [["La", "3a", 0, 0, 0], ["La", "3a", 0, 0, 0.1956], ["Ir", "3a", 0, 0, 0.5974], ["Te", "3a", 0, 0, 0.7646]], "relaxed_in": "r²SCAN+rVV10", "starting_structure": "a calculated one from the Alexandria database"}, "ground_state": {"method": "r²SCAN+rVV10", "program": "dft", "energy_above_hull_meV_per_atom": 72, "magnetic_order": "none"}, "notes_on_the_results": {"notes": ["The parameters are for atoms at rest. Velocities are for the γ ray of 73 keV. The splitting has the sign of eQVzz, for the ground level's tabulated quadrupole moment Q of +751 mb (Stone, IAEA, INDC(NDS)-0833, 2021).", "By Löwdin's projections in the DFT code, Ir's d orbitals hold 8.23 electrons, and dxy + dx²−y² − (dxz + dyz)/2 − dz² is −0.04, with z along the axis of Vzz. These counts move charge from anions to cations, so they compare only between sites with like neighbours, and to about 0.03 electron. A positive imbalance makes Vzz more positive, but uneven p orbitals, which aren't counted, often outweigh it.", "The isomer shift is against Ir metal, from the density at the nucleus by a straight line that is fitted to the measured shifts of 7 sites. So few sites make the known error itself unsure, and five of them are complex ions, which we calculated in salts of our own choice.", "The remaining notes are on the crystal's structure and ground state.", "Another structure of this formula, one from Alexandria in space group R-3m, lies 51 meV per atom below the crystal."]}, "run_times": {"this_property": ["r²SCAN+rVV10 single point with electric field gradients (4 atoms, 8,788 k-points): 4.3 min on 4 vCPUs (Intel Xeon).", "r²SCAN+rVV10 single point with electric field gradients on a coarser k-mesh as a check (4 atoms, 4,000 k-points): 2.7 min on 4 vCPUs (Intel Xeon).", "r²SCAN+rVV10 single point (4 atoms, 2,048 k-points): 77 s on 4 vCPUs (Intel Xeon).", "Together these used 33 vCPU-minutes."]}}